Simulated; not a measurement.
{"formula": "AlN", "crystal": "AlN", "space_group": "P6_3mc", "property": "how much a point defect lowers the lattice thermal conductivity", "of": {"defect": "Pd on Al's site", "site": "2b (0.3333, 0.6667, 0.0017)", "charge": 0, "unpaired_electrons": 3, "guest's_distance_from_that_site_in_r²SCAN_Å": 0.0, "masses_amu": {"Pd": 106.4, "Al": 27.0}, "1e20_per_cm3_as_percent_of_the_atoms": 0.1}, "series": ["Defects on Al's site in AlN, at a charge of 0, as scatterers of heat", "Pd on Al's site in AlN, at each charge, as a scatterer of heat", "Pd on Al's site in different crystals, at a charge of 0, as a scatterer of heat"], "method": {"programs": "VASP 6.6.1 for the forces, phono3py 4.13 for three-phonon scattering and the Boltzmann equation, FourPhonon 1.3 for four-phonon scattering, and our own scripts for the sum over the three lowest branches, isotope scattering (by Tamura's formula), relaxations, force constants and T-matrix", "steps": ["The defect's spin and starting structure were taken from a separate search of ours in VASP, among several structures. By that search's energies in r²SCAN, set against HSE06's band edges, this is its stable charge for Fermi levels from 1.42 to 2.78 eV above the valence-band top, in a gap of 5.6 eV.", "It was relaxed in r²SCAN in supercells of 72 and 192 sites, and from r²SCAN's structure in HSE06 and in PBEsol in 72, each at that method's own lattice constants, with its spin held. Since one k-point can distort a defect in the small supercell, r²SCAN relaxed it there with 3 symmetric ones, and the force that one alone then leaves was taken out of the other two methods' relaxations. Its distances and stretching constants are given for the large supercell in r²SCAN, and for the small one in the other two. ", "In each of those, force constants were calculated for the guest and its first neighbours, and for any far-moved or spin-bearing atoms and their neighbours, by moves of ±0.02 Å, with symmetry used for equivalent atoms. In r²SCAN's small supercell that was done for the nearest 18 atoms, out to about the second neighbours, and every method takes the outer ones' part from there. HSE06 and PBEsol take the change from the small supercell to the large one from r²SCAN. Further out, to about 9 Å, the change in the force constants comes from the defect's strain and the pure crystal's third-order constants.", "Each phonon's rate of scattering is the T-matrix's, which holds to all orders for one defect in an endless crystal (after Mingo and others, 2010). It's averaged over the defect's orientations, multiplied by the concentration, and added to the phonon's other rates. A rate that is given for a frequency is a weighted mean over the phonons within about 12% of it, each scaled to it as the fourth power (or within about 20% and as the square, for the pure crystal's). So near a sharp resonance it can be far from the rate at that very frequency. Mass and bonds interfere, so their separate parts don't add up to the whole. A resonance here is a frequency at which one scattering channel's phase shift rises through an odd multiple of π/2, where that channel scatters as strongly as it can. It may be sharp or very broad, and is counted only if the shift goes on by at least 0.1π before it falls back. The shifts are found with the crystal's spectrum smoothed over about 0.2% of its highest frequency, so a resonance that needs a sharper feature of that spectrum, such as a flat band's edge, isn't counted. In 200 tests on coarser grids of frequencies and wavevectors, 96% gave the same result within 3%. In the others the lowest resonance moved by up to 60%, or was found on only one grid.", "The pure crystal was relaxed in each method, at 0 K and with no thermal expansion. HSE06's was relaxed in r²SCAN with the hybrid's change in the forces and stress added, as found in a supercell of 72 atoms.", "Its harmonic force constants come from moving each atom by ±0.02 Å, in r²SCAN in a supercell of 192 atoms. HSE06's and PBEsol's are those, plus the method's own difference from r²SCAN in 72 atoms. Each supercell has one k-point, away from Γ, and a cutoff of 420 eV. The dipoles' long-range part has VASP's Born charges in PBEsol, and the electronic permittivity in r²SCAN from our DFT code. It's multiplied by 1.01 in HSE06 and 0.92 in PBEsol, as fitted to their distant force constants.", "Its third- and fourth-order constants were fitted to the forces in small, randomly shaken supercells, in r²SCAN and in PBEsol. HSE06 has no fit of its own. It takes r²SCAN's, with the third order multiplied by 0.99, the ratio of the two methods' cubic forces in one shaken supercell.", "The conductivity is the lattice's alone, with three-phonon, four-phonon and natural isotope scattering, and is a mean over directions unless one is named. Relaxation times were summed over a mesh of 10,625 wavevectors, except in the three lowest branches, which our own script summed over 6,000 distinct ones that crowd towards Γ. There the three- and four-phonon rates are interpolated, with the three-phonon ones near Γ calculated on meshes two and four times as fine. For longer waves than were calculated, both are taken to fall as the square of the frequency. What the full solution of the Boltzmann equation adds to the relaxation times' result was taken from a mesh of 2,025 wavevectors, and the tunnelling between branches was added."], "known_error": "This method missed our pass mark against measurements at 300 K. For 11 impurities that give few free carriers, r²SCAN's added thermal resistivity is typically off by a factor of 1.6, either way, where the mark was 1.5. The worst three are off by 2.5 to 3, and the conductivity itself typically by 22%. Of 21 pairs of their samples that differ clearly, 15 are in the right order. A twelfth impurity gave no result. The change in the force constants is cut off beyond the nearest atoms, in every method alike. Against r²SCAN's own forces for a frozen sound wave, on ten dopants, that put the bonds' part of the scattering off by about 10% in the middle of the acoustic band, and by a typical factor of 1.5 (2.7 at worst) at the lowest frequencies tested, either way. Against published calculations of 12 defects, r²SCAN's added resistivity is within 40% for nine. For three shallow dopants it's about two to four times smaller than theirs, which we haven't explained."}, "results": {"r²SCAN": {"mean_conductivity_at_300_K_W_per_m_K": {"pure": 339, "1e17 per cm³": 337, "1e18 per cm³": 320, "1e19 per cm³": 259, "1e20 per cm³": 129, "1e21 per cm³": 36.9}, "defects_per_cm3_that_lower_it_by": {"a tenth": 2.3e+18, "half": 5.2e+19}, "with_1e20_defects_per_cm3": {"fall_at_300_K_percent": 62, "added_thermal_resistivity_at_300_K_m_K_per_kW": 4.8, "conductivity_at_300_K_with_part_of_the_scattering_W_per_m_K": {"the change of mass alone": 144, "the change of the bonds alone": 191}, "other_conductivities_W_per_m_K": {"across c, at 300 K": {"pure": 347, "with_defects": 128}, "along c, at 300 K": {"pure": 324, "with_defects": 132}, "at 200 K": {"pure": 724, "with_defects": 169}, "at 400 K": {"pure": 219, "with_defects": 105}, "at 600 K": {"pure": 129, "with_defects": 76.2}, "with boundaries that limit free paths to 20 nm, at 300 K": {"pure": 36.8, "with_defects": 29.1}, "with boundaries that limit free paths to 100 nm, at 300 K": {"pure": 103, "with_defects": 60.3}, "with boundaries that limit free paths to 1000 nm, at 300 K": {"pure": 227, "with_defects": 91.7}}, "below_which_half_of_the_heat_is_carried_by_relaxation_times_at_300_K": {"frequency_THz": {"pure": 5.4}, "free_path_nm": {"pure": 280}}, "mean_scattering_rates_of_phonons_at_300_K_per_ns": {"2 THz": {"by_the_defects": 3.5, "by_their_mass_alone": 1.3, "by_their_bonds_alone": 0.29, "in_the_pure_crystal": 3.2}, "3 THz": {"by_the_defects": 250, "by_their_mass_alone": 11, "by_their_bonds_alone": 1.8, "in_the_pure_crystal": 7.0}, "4 THz": {"by_the_defects": 170, "by_their_mass_alone": 83, "by_their_bonds_alone": 8.9, "in_the_pure_crystal": 13}, "6 THz": {"by_the_defects": 56, "by_their_mass_alone": 170, "by_their_bonds_alone": 190, "in_the_pure_crystal": 32}, "8 THz": {"by_the_defects": 83, "by_their_mass_alone": 59, "by_their_bonds_alone": 88, "in_the_pure_crystal": 63}, "12 THz": {"by_the_defects": 100, "by_their_mass_alone": 67, "by_their_bonds_alone": 72, "in_the_pure_crystal": 150}}}, "lowest_resonance": {"frequency_THz": 3.3}, "the_guest's_neighbours": [{"to": "3 N", "distance_Å": 2.09, "stretching_constant_eV_per_Å2": 7.0}, {"to": "1 N", "distance_Å": 2.11, "stretching_constant_eV_per_Å2": 6.2}], "Al's_neighbours_in_the_pure_crystal": [{"to": "3 N", "distance_Å": 1.89, "stretching_constant_eV_per_Å2": 9.0}, {"to": "1 N", "distance_Å": 1.9, "stretching_constant_eV_per_Å2": 8.2}], "principal_stiffnesses_against_moving_that_atom_alone_eV_per_Å2": {"Pd": [11.3, 12.3, 12.3], "Al in the pure crystal": [20.8, 23.0, 23.0]}}, "HSE06": {"mean_conductivity_at_300_K_W_per_m_K": {"pure": 334, "1e17 per cm³": 332, "1e18 per cm³": 317, "1e19 per cm³": 256, "1e20 per cm³": 129, "1e21 per cm³": 37.3}, "defects_per_cm3_that_lower_it_by": {"a tenth": 2.4e+18, "half": 5.3e+19}, "with_1e20_defects_per_cm3": {"fall_at_300_K_percent": 61, "added_thermal_resistivity_at_300_K_m_K_per_kW": 4.8, "conductivity_at_300_K_with_part_of_the_scattering_W_per_m_K": {"the change of mass alone": 143, "the change of the bonds alone": 198}, "other_conductivities_W_per_m_K": {"across c, at 300 K": {"pure": 342, "with_defects": 128}, "along c, at 300 K": {"pure": 320, "with_defects": 132}, "at 200 K": {"pure": 712, "with_defects": 169}, "at 400 K": {"pure": 216, "with_defects": 105}, "at 600 K": {"pure": 127, "with_defects": 75.9}, "with boundaries that limit free paths to 20 nm, at 300 K": {"pure": 36.8, "with_defects": 29.1}, "with boundaries that limit free paths to 100 nm, at 300 K": {"pure": 102, "with_defects": 60.0}, "with boundaries that limit free paths to 1000 nm, at 300 K": {"pure": 224, "with_defects": 91.2}}, "below_which_half_of_the_heat_is_carried_by_relaxation_times_at_300_K": {"frequency_THz": {"pure": 5.3}, "free_path_nm": {"pure": 280}}, "mean_scattering_rates_of_phonons_at_300_K_per_ns": {"2 THz": {"by_the_defects": 3.2, "by_their_mass_alone": 1.4, "by_their_bonds_alone": 0.25, "in_the_pure_crystal": 3.3}, "3 THz": {"by_the_defects": 150, "by_their_mass_alone": 11, "by_their_bonds_alone": 1.5, "in_the_pure_crystal": 7.1}, "4 THz": {"by_the_defects": 240, "by_their_mass_alone": 88, "by_their_bonds_alone": 6.9, "in_the_pure_crystal": 14}, "6 THz": {"by_the_defects": 58, "by_their_mass_alone": 170, "by_their_bonds_alone": 160, "in_the_pure_crystal": 32}, "8 THz": {"by_the_defects": 80, "by_their_mass_alone": 60, "by_their_bonds_alone": 84, "in_the_pure_crystal": 65}, "12 THz": {"by_the_defects": 100, "by_their_mass_alone": 67, "by_their_bonds_alone": 66, "in_the_pure_crystal": 150}}}, "lowest_resonance": {"frequency_THz": 3.4}, "the_guest's_neighbours": [{"to": "3 N", "distance_Å": 2.07, "stretching_constant_eV_per_Å2": 7.4}, {"to": "1 N", "distance_Å": 2.09, "stretching_constant_eV_per_Å2": 6.6}], "Al's_neighbours_in_the_pure_crystal": [{"to": "3 N", "distance_Å": 1.89, "stretching_constant_eV_per_Å2": 8.8}, {"to": "1 N", "distance_Å": 1.9, "stretching_constant_eV_per_Å2": 7.9}], "principal_stiffnesses_against_moving_that_atom_alone_eV_per_Å2": {"Pd": [11.9, 12.9, 12.9], "Al in the pure crystal": [20.6, 22.8, 22.8]}}, "PBEsol": {"mean_conductivity_at_300_K_W_per_m_K": {"pure": 308, "1e17 per cm³": 306, "1e18 per cm³": 292, "1e19 per cm³": 237, "1e20 per cm³": 118, "1e21 per cm³": 33.6}, "defects_per_cm3_that_lower_it_by": {"a tenth": 2.5e+18, "half": 5.3e+19}, "with_1e20_defects_per_cm3": {"fall_at_300_K_percent": 62, "added_thermal_resistivity_at_300_K_m_K_per_kW": 5.2, "conductivity_at_300_K_with_part_of_the_scattering_W_per_m_K": {"the change of mass alone": 132, "the change of the bonds alone": 170}, "other_conductivities_W_per_m_K": {"across c, at 300 K": {"pure": 314, "with_defects": 116}, "along c, at 300 K": {"pure": 297, "with_defects": 122}, "at 200 K": {"pure": 644, "with_defects": 153}, "at 400 K": {"pure": 201, "with_defects": 96.5}, "at 600 K": {"pure": 118, "with_defects": 70.4}, "with boundaries that limit free paths to 20 nm, at 300 K": {"pure": 35.5, "with_defects": 28.1}, "with boundaries that limit free paths to 100 nm, at 300 K": {"pure": 97.6, "with_defects": 57.6}, "with boundaries that limit free paths to 1000 nm, at 300 K": {"pure": 211, "with_defects": 87.0}}, "below_which_half_of_the_heat_is_carried_by_relaxation_times_at_300_K": {"frequency_THz": {"pure": 5.2}, "free_path_nm": {"pure": 260}}, "mean_scattering_rates_of_phonons_at_300_K_per_ns": {"2 THz": {"by_the_defects": 5.4, "by_their_mass_alone": 1.6, "by_their_bonds_alone": 0.39, "in_the_pure_crystal": 3.7}, "3 THz": {"by_the_defects": 600, "by_their_mass_alone": 14, "by_their_bonds_alone": 2.5, "in_the_pure_crystal": 7.8}, "4 THz": {"by_the_defects": 85, "by_their_mass_alone": 120, "by_their_bonds_alone": 15, "in_the_pure_crystal": 15}, "6 THz": {"by_the_defects": 56, "by_their_mass_alone": 120, "by_their_bonds_alone": 150, "in_the_pure_crystal": 36}, "8 THz": {"by_the_defects": 92, "by_their_mass_alone": 65, "by_their_bonds_alone": 92, "in_the_pure_crystal": 70}, "12 THz": {"by_the_defects": 100, "by_their_mass_alone": 62, "by_their_bonds_alone": 69, "in_the_pure_crystal": 180}}}, "lowest_resonance": {"frequency_THz": 3.0}, "the_guest's_neighbours": [{"to": "3 N", "distance_Å": 2.07, "stretching_constant_eV_per_Å2": 6.9}, {"to": "1 N", "distance_Å": 2.09, "stretching_constant_eV_per_Å2": 6.1}], "Al's_neighbours_in_the_pure_crystal": [{"to": "3 N", "distance_Å": 1.89, "stretching_constant_eV_per_Å2": 8.8}, {"to": "1 N", "distance_Å": 1.9, "stretching_constant_eV_per_Å2": 7.9}], "principal_stiffnesses_against_moving_that_atom_alone_eV_per_Å2": {"Pd": [10.5, 11.1, 11.1], "Al in the pure crystal": [19.6, 21.8, 21.8]}}}, "agreement": "At 300 K, 1e20 of these defects per cm³ lower the mean conductivity by 62% in r²SCAN, 61% in HSE06 and 62% in PBEsol. So the methods agree closely on the added resistivity, whose largest value is 1.09 times the smallest. Beside that of the Al that it replaces, the guest's mean stiffness is 46% lower in r²SCAN, 43% lower in HSE06 and 48% lower in PBEsol. In every method the change of mass alone scatters more than that of the bonds. The lowest resonance is at 3.3 THz in r²SCAN, 3.4 THz in HSE06 and 3.0 THz in PBEsol.", "structure": {"host": {"cell_in_Å": {"r²SCAN": {"a": 3.105, "c": 4.976}, "HSE06": {"a": 3.104, "c": 4.975}, "PBEsol": {"a": 3.113, "c": 4.982}}, "sites_in_r²SCAN": [["Al", "2b", 0.3333, 0.6667, 0.0017], ["N", "2b", 0.3333, 0.6667, 0.3833]], "starting_structure": "a measured one from the Crystallography Open Database"}, "the_guest's_place_in_r²SCAN_as_fractions_of_the_cell": [0.332, 0.666, 0.002], "nearby_atoms_in_r²SCAN_in_Å_from_the_guest_with_x_along_a_and_y_in_the_plane_of_a_and_b": [["Pd", 0.0, 0.0, 0.0], ["N", 1.72, -0.99, -0.66], ["N", 0.0, 1.98, -0.66], ["N", -1.71, -0.99, -0.66], ["N", 0.0, 0.0, 2.11], ["N", 0.0, 0.0, -3.08], ["Al", 1.58, -0.91, 2.52], ["Al", 1.57, -0.9, -2.53], ["Al", 0.0, 1.82, 2.52], ["Al", 0.0, 1.81, -2.53], ["Al", -1.57, -0.91, 2.52], ["Al", -1.57, -0.9, -2.53], ["Al", -1.57, 2.72, 0.0], ["Al", 1.57, -2.72, 0.0], ["Al", 3.14, 0.01, 0.01], ["Al", 1.58, 2.71, 0.01], ["Al", -3.14, 0.01, 0.01], ["Al", -1.56, -2.72, 0.01]]}, "notes": {"on all the methods": ["These values are for this defect alone, spread at random, with no clusters or precipitates. The higher concentrations may be far more than the crystal can dissolve.", "Scattering by the defect's spin, or by its hopping between equivalent distortions, is left out.", "Spin–orbit coupling is left out.", "In r²SCAN, the added resistivity at 1e20 per cm³ changes by 1.8% without the finest mesh of wavevectors, by relaxation times, and by 3.4% if the second neighbours' own force constants come from the strain alone.", "The pure crystal's own force constants and scattering rates were calculated once beforehand, in 203 core-hours, which the runs below leave out."]}, "run_times": ["r²SCAN relaxation in VASP, 2 runs (72 to 192 atoms): 983 to 1,048 s each on 32 vCPUs (AMD EPYC, Intel Xeon).", "r²SCAN relaxation in VASP (72 atoms): 115 s on 16 vCPUs (AMD EPYC).", "r²SCAN force constants in VASP, 2 runs (72 atoms): 1,032 to 2,039 s each on 16 vCPUs (AMD EPYC).", "the change in the force constants, and the supercell's stability, 4 runs: 1 to 2 s each on 4 vCPUs (AMD EPYC, Intel Xeon).", "r²SCAN force constants in VASP, 3 runs (192 atoms): 1,949 to 3,209 s each on 32 vCPUs (Intel Xeon).", "the T-matrix, and the Boltzmann equation in phono3py, 3 runs: 220 to 287 s each on 16 vCPUs (AMD EPYC, Intel Xeon).", "the scattering's phase shifts, for any resonances, 3 runs: 53 to 73 s each on 16 vCPUs (AMD EPYC, Intel Xeon).", "HSE06 relaxation in VASP (72 atoms): 763 s on 16 vCPUs (AMD EPYC).", "HSE06 single point, with the orbitals' phases, in VASP (72 atoms): 391 s on 16 vCPUs (AMD EPYC).", "HSE06 force constants in VASP, 2 runs (72 atoms): 998 to 1,775 s each on 16 vCPUs (AMD EPYC, Intel Xeon).", "PBEsol relaxation in VASP (72 atoms): 131 s on 16 vCPUs (AMD EPYC).", "PBEsol force constants in VASP (72 atoms): 655 s on 16 vCPUs (AMD EPYC)."]}